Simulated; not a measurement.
{"formula": "CuMg5O6", "space_group": "C2/m", "property": "lattice thermal conductivity", "of": {"temperature_K": 300}, "method": {"name": "the phonons' Boltzmann equation with three-phonon, four-phonon and isotope scattering but none by spins, and wave-like tunnelling between branches, on forces from r²SCAN", "program": "The DFT code, phono3py 4.13 and FourPhonon 1.3, with our own scripts for the force constants", "known_error": "In our test of r²SCAN near 300 K on 44 crystals that are bonded in three dimensions, it lay typically 13% above single crystals' measured values and 50% above polycrystals', and one in ten was off by a factor of 2. None of those was a metal or a magnet, or held hydrogen."}, "notes": ["The crystal is taken as perfectly ordered, and any mixing of its elements on one kind of site, as in a solid solution, would usually lower the conductivity, and greatly if their masses differ widely.", "The conductivity is a mean over directions, for the perfect lattice as it is at 0 K, whether or not that survives to this temperature.", "The force constants were fitted to the forces in 58 randomly displaced supercells, with Born charges found by perturbation theory with PBEsol+U, on the crystal as relaxed in that, with a U of 7 eV on Cu.", "The forces are those of the antiferromagnetic state that was calculated, at 0 K. Heat that the spins carry is left out, and so is their scattering of phonons. That scattering would lower the lattice's part, above all where the spins are disordered. In our test at 300 K, MnF₂, MnO and MnTe, and NiO and Fe₂O₃ with a U, came out at 0.7 to 1.4 times their measured conductivities, but Cr₂O₃ at 3.4 times.", "The strongest bonds set the cubic forces' share, which says little of a loosely held atom.", "The carriers' medians are weighted by the heat that each mode carries, and that of the free path needn't be the product of the other two. These medians follow whichever modes still carry the heat, so more scattering can raise them.", "Branches are counted from the lowest at each wavevector.", "The phonons' mesh has 810 wavevectors, and a listed mode's share of the heat is that of all its equivalent wavevectors together. The modes nearest Γ also stand for the longer waves that the mesh misses, so their shares, and those of the lowest frequencies, depend on the mesh.", "Tunnelling between branches is in the conductivity, and is left out of the shares of the heat and of the medians.", "The grains' walls are taken to scatter every phonon. The values by axis within one grain have the bulk crystal's tunnelling.", "This cell is nearly made up of copies of a smaller one, whose branches it folds together, so tunnelling's share isn't settled. In our test, on structures that a learned potential relaxed and with its forces, practically pure MgO, Si and AlN in cells of 16 to 64 atoms got 11 to 25% less conductivity than in their own cells, and up to 22% of it counted as tunnelling, against under 1%.", "An element's sites are numbered in the order in which the structure lists them.", "The heat capacity and the diffusivity too are the vibrations' alone.", "Wavevectors q are in the reciprocal axes of the conventional cell.", "The remaining notes are on the crystal's structure and ground state.", "r²SCAN can choose the wrong magnetic order, or give one to a crystal that really has none."], "caution": "The crystal's structure or ground state is in some doubt; see the notes after the results.", "structure": {"cell": {"a": 5.244, "b": 8.795, "c": 5.247, "beta": 112.06}, "sites": [["Cu", "2a", 0, 0, 0], ["Mg", "2d", 0, 0.5, 0.5], ["Mg", "4g", 0, 0.3356, 0], ["Mg", "4h", 0, 0.1631, 0.5], ["O", "4i", 0.266, 0, 0.7349], ["O", "8j", 0.2433, 0.1667, 0.2465]], "relaxed_in": "r²SCAN", "starting_structure": "a calculated one from the Alexandria database"}, "values": {"conductivity_W_per_m_K": 13, "conductivity_by_axis_W_per_m_K": {"a": 13, "b": 14, "c": 13}, "principal_conductivities_W_per_m_K": [12, 14, 14], "isotopically_pure_conductivity_W_per_m_K": 14, "conductivity_in_100_nm_grains_W_per_m_K": 8.0, "conductivity_by_axis_within_one_100_nm_grain_W_per_m_K": {"a": 7.5, "b": 8.3, "c": 7.3}, "frequency_below_which_heat_is_carried_in_100_nm_grains_cm-1": {"50%": 143, "90%": 395}, "percent_of_heat_by_the_lowest_three_branches_in_100_nm_grains": 63, "lattice_thermal_diffusivity_mm2_per_s": 4.0, "isochoric_heat_capacity_MJ_per_m3_K": 3.36, "heat_carriers": {"median_free_path_nm": 52, "median_speed_km_per_s": 5.2, "median_lifetime_ps": 9.8, "percent_of_heat_capacity_that_carries_half_the_heat": 0.45}, "frequency_below_which_heat_is_carried_cm-1": {"50%": 95, "90%": 327}, "percent_of_heat_by_frequency_cm-1": {"0 to 50": 15, "50 to 100": 37, "100 to 150": 20, "150 to 200": 6, "200 to 250": 3, "250 to 300": 5, "300 to 350": 4, "350 to 400": 3, "400 to 450": 2, "over 450": 4}, "percent_of_heat_by_branch": {"1": 17, "2": 42, "3": 19, "4": 1, "5": 1, "6": 1, "7 to 36": 19}, "modes_that_carry_the_most_heat": [{"branch": 1, "at": "q = (1/9, 0, −1/9)", "equivalent_wavevectors": 2, "frequency_cm-1": 47, "speed_km_per_s": 5.4, "lifetime_ps": 130, "percent_of_heat": 5.0}, {"branch": 2, "at": "q = (0, 1/5, 0)", "equivalent_wavevectors": 2, "frequency_cm-1": 42, "speed_km_per_s": 5.5, "lifetime_ps": 120, "percent_of_heat": 4.9}, {"branch": 2, "at": "q = (0, 1/5, 1/9)", "equivalent_wavevectors": 4, "frequency_cm-1": 64, "speed_km_per_s": 5.9, "lifetime_ps": 61, "percent_of_heat": 4.7}, {"branch": 2, "at": "q = (1/9, 1/5, 0)", "equivalent_wavevectors": 4, "frequency_cm-1": 63, "speed_km_per_s": 5.9, "lifetime_ps": 60, "percent_of_heat": 4.5}, {"branch": 2, "at": "q = (1/9, 0, −1/9)", "equivalent_wavevectors": 2, "frequency_cm-1": 47, "speed_km_per_s": 5.4, "lifetime_ps": 99, "percent_of_heat": 3.8}, {"branch": 3, "at": "q = (0, 0, 1/9)", "equivalent_wavevectors": 2, "frequency_cm-1": 71, "speed_km_per_s": 9.1, "lifetime_ps": 31, "percent_of_heat": 3.2}, {"branch": 3, "at": "q = (1/9, 0, 0)", "equivalent_wavevectors": 2, "frequency_cm-1": 70, "speed_km_per_s": 9.0, "lifetime_ps": 30, "percent_of_heat": 3.0}, {"branch": 2, "at": "q = (1/9, 0, 1/9)", "equivalent_wavevectors": 2, "frequency_cm-1": 70, "speed_km_per_s": 5.4, "lifetime_ps": 67, "percent_of_heat": 1.9}], "heat_capacity_weighted_anharmonic_linewidth_percent_of_frequency": 1.4, "cubic_forces_at_classical_thermal_displacements_percent_of_harmonic": 14, "four_phonon_percent_of_heat_carrying_phonons_scattering": 7, "tunnelling_percent_of_conductivity": null}, "ground_state": {"method": "r²SCAN", "program": "dft", "energy_above_hull_meV_per_atom": 42, "magnetic_order": "antiferromagnetic"}, "notes_on_the_results": {"notes": ["The direction of the lowest principal value lies 33° from c.", "The conductivity would be 8% higher without four-phonon scattering, and unchanged in the relaxation-time approximation.", "Our own correction for the longest sound waves, which phono3py's mesh samples poorly, gives 15% of the conductivity.", "Tunnelling isn't calculated again for the mean values without four-phonon scattering, with one isotope of each element and in grains, but is held at 0.79 W/(m K).", "By the fitted force constants, the lowest optical mode at Γ is 186 cm⁻¹, with 73% of its kinetic energy on Cu, 15% on Mg and 13% on O; and the lowest mode of the waves that double the cell, at q = (0, 0, 1/2), is 140 cm⁻¹, moving the atoms mostly along a, with 71% of its kinetic energy on Cu and 19% on Mg (19% on Mg2).", "A separate calculation of its harmonic spectrum, by frozen waves, found no imaginary mode at its own wavevectors.", "The remaining notes are on the crystal's structure and ground state.", "Without a U, the gap in r²SCAN of a compound with moments on an open d shell can be several times too narrow."]}, "run_times": {"this_property": ["Drawing of randomly displaced supercells: 3 s on 4 vCPUs (Intel Xeon).", "r²SCAN single point, 62 runs (spin-polarised): from 24 s (72 atoms, 2×2×2 k-mesh) to 2.9 min (120 atoms, 18 k-points) on 16 vCPUs (AMD EPYC), summing to 60 min.", "PBEsol+U single point, 4 runs (24 atoms, spin-polarised): from 11 s (32 k-points, light settings) to 24 s (42 k-points) on 4 vCPUs (AMD EPYC), summing to 65 s.", "PBEsol+U single point (24 atoms, 180 k-points, spin-polarised): 15 s on 16 vCPUs (AMD EPYC).", "PBEsol+U search for the lowest filling of the orbitals, 2 runs (24 atoms, 12 k-points, spin-polarised, light settings): 5 to 34 s each on 4 vCPUs (AMD EPYC).", "PBEsol+U relaxation (24 atoms, 42 k-points, spin-polarised, 6 steps): 15 s on 16 vCPUs (AMD EPYC).", "PBEsol+U single point with band energies, 3 runs (24 atoms, 180 k-points, spin-polarised): from 14 s (bands at 17 k-points) to 23 s (bands at 79 k-points) on 16 vCPUs (AMD EPYC), summing to 54 s.", "PBEsol+U DFPT permittivity and Born charges with their ground state (24 atoms, 75 k-points, 144-point k-mesh for the field's response in a reduced basis, spin-polarised): 4.4 min on 16 vCPUs (AMD EPYC).", "phono3py and FourPhonon, phonon Boltzmann transport with three-phonon scattering and randomly sampled four-phonon processes, after a fit of force constants to given forces (12 atoms, 810 three-phonon q-points): 10 min on 16 vCPUs (Intel Xeon).", "Together these used 20 vCPU-hours."]}}